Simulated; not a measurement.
{"formula": "C9H7BrCl3N3", "space_group": "P2_1", "property": "relaxed structure and formation energy", "method": {"name": "r²SCAN+rVV10", "program": "dft", "known_error": "On molecular and organic crystals with hydrogen in our tests, none with a Hubbard U, it put 14 formation energies 0.1 eV per atom below their measured enthalpies, and made volumes 5% too small, on average. Its competing phases and elements may have used any of our builds. Put on one zero, their energies agreed within 0.13 meV per atom in nine of ten, but about one magnetic run in fifty ended in another state."}, "notes": ["A learned potential took the relaxation's first steps, and DFT finished it. No distortion of lower symmetry was looked for, except any that an order of spins or orbitals brings, so the crystal may be unstable against one.", "The hull is built from a list of measured and predicted phases of these elements, in the same method. Most of those were relaxed by a learned potential and then loosely by DFT, which in a few left the potential's cell as it was.", "The formation energy leaves out zero-point energy, which matters with so much hydrogen.", "The cohesive energy is relative to free atoms, and not to free molecules.", "An organic compound can lie far above the hull and still keep, since its bonds change only over high barriers.", "The groups are judged by their atoms' distances, and leave out bonds to metals.", "A label such as C1 counts that element's sites, in the structure's order.", "The formation energy is relative to graphite, H₂ molecules, N₂ molecules, solid Br₂ and Cl₂ molecules.", "Our list of phases has no other structure of this formula, so none was compared.", "In a crystal of molecules, the gap in r²SCAN+rVV10 was typically 35 to 45% narrower than by G₀W₀ in our tests."], "values": {"formation_energy_eV_per_atom": -0.021, "energy_above_hull_meV_per_atom": 326, "cohesive_energy_eV_per_atom": 4.61, "band_gap_eV": 2.34, "gap_is_direct": true, "least_direct_gap_eV": 2.34, "density_g_per_cm3": 1.98, "volume_Å3_per_atom": 12.49, "magnetic_order": "none", "covalent_groups_of_non_metals_per_formula_unit": {"C9H7BrCl3N3": 1}, "dimensions_of_bonding": 0, "is_polar": true, "nearest_neighbours_Å": {"C–H": 1.08, "C–N": 1.32, "N–N": 1.35, "C–C": 1.37, "C–Cl": 1.78, "C–Br": 1.86}, "neighbours": {"C1": "2 C at 1.39 Å (107° apart) and 1 Br at 1.86 Å", "C2": "2 N at 1.33 and 1.40 Å and 1 C at 1.39 Å", "C3, C5 and C8": "1 N at 1.32 to 1.36 Å and 2 C at 1.37 to 1.51 Å", "C4": "1 H at 1.08 Å and 2 C at 1.37 and 1.42 Å (C–C–C 121°)", "C6 and C7": "3 H at 1.09 Å and 1 C at 1.48 to 1.49 Å", "C9": "1 C at 1.51 Å and 3 Cl at 1.78 Å", "H1, H2, H3, H4, H5, H6 and H7": "1 C at 1.08 to 1.09 Å", "N1": "2 C at 1.32 and 1.33 Å (117° apart)", "N2": "1 N at 1.35 Å and 2 C at 1.36 and 1.40 Å", "N3": "1 C at 1.35 Å and 1 N at 1.35 Å (C–N–N 105°)", "Br": "1 C at 1.86 Å", "Cl1, Cl2 and Cl3": "1 C at 1.78 Å"}, "lowest_mixture_of_other_formulas": [{"formula": "NH4Cl", "space_group": "P-43m", "share_of_atoms": 0.457, "formation_energy_eV_per_atom": -0.706, "structure_is_from": "the Materials Project"}, {"formula": "C", "share_of_atoms": 0.373}, {"formula": "C2Cl6", "space_group": "Pnma", "share_of_atoms": 0.072, "formation_energy_eV_per_atom": -0.301, "structure_is_from": "the Materials Project"}, {"formula": "N2", "space_group": "P4_2/mnm", "share_of_atoms": 0.054, "formation_energy_eV_per_atom": -0.047, "structure_is_from": "the Materials Project"}, {"formula": "Br2", "share_of_atoms": 0.043}], "energy_above_that_mixture_meV_per_atom": 326}, "measured": ["The calculation began from the structure of COD 7220313 (Frizzo et al., CrystEngComm, 2015, doi:10.1039/C5CE00613A).", "Measured: volume 13.34 Å³/atom (293 K, diffraction)."], "structure": {"cell": {"a": 9.46, "b": 6.7, "c": 9.674, "beta": 110.42}, "sites": [["C", "2a", -0.0066, 0.0025, 0.2613], ["C", "2a", 0.0083, 0.003, 0.4094], ["C", "2a", 0.0419, 0.5041, 0.3783], ["C", "2a", 0.1147, 0.0037, 0.7045], ["C", "2a", 0.1391, 0.0007, 0.2566], ["C", "2a", 0.1558, 0.5041, 0.3038], ["C", "2a", 0.1837, 0, 0.1244], ["C", "2a", 0.2187, 0.0028, 0.6355], ["C", "2a", 0.3872, 0.0037, 0.7145], ["H", "2a", 0.1036, 0.5141, 0.1842], ["H", "2a", 0.2238, 0.3685, 0.3322], ["H", "2a", 0.1488, 0.1386, 0.0618], ["H", "2a", 0.1531, 0.0046, 0.8233], ["H", "2a", 0.1303, 0.8757, 0.0516], ["H", "2a", 0.2339, 0.6283, 0.3441], ["H", "2a", 0.3054, -0.0145, 0.1559], ["N", "2a", 0.0933, 0.5042, 0.5241], ["N", "2a", 0.1646, 0.0019, 0.4851], ["N", "2a", 0.2441, 0.0004, 0.393], ["Br", "2a", 0.1903, 0.5038, 0.895], ["Cl", "2a", 0.4336, 0.0074, 0.9093], ["Cl", "2a", 0.4664, 0.221, 0.6636], ["Cl", "2a", 0.4678, 0.7843, 0.6681]], "relaxed_in": "r²SCAN+rVV10", "before_relaxation": {"source": "a measured one from the Crystallography Open Database", "space_group": "P2_1", "cell": {"a": 9.636, "b": 6.935, "c": 9.854, "beta": 111.24}, "sites": [["C", "2a", 0.0022, 0, 0.2571], ["C", "2a", 0.0162, 0, 0.401], ["C", "2a", 0.0349, 0.504, 0.3907], ["C", "2a", 0.121, 0.01, 0.6938], ["C", "2a", 0.1463, 0.006, 0.2553], ["C", "2a", 0.1473, 0.504, 0.3185], ["C", "2a", 0.1914, 0.005, 0.1251], ["C", "2a", 0.2232, 0.006, 0.6288], ["C", "2a", 0.3898, 0.001, 0.7087], ["H", "2a", 0.1337, 0.6173, 0.2587], ["H", "2a", 0.1346, 0.3912, 0.2591], ["H", "2a", 0.1485, 0.1148, 0.0648], ["H", "2a", 0.1526, 0.0169, 0.7948], ["H", "2a", 0.1567, 0.8891, 0.0706], ["H", "2a", 0.2457, 0.5051, 0.3914], ["H", "2a", 0.2979, 0.0117, 0.1564], ["N", "2a", 0.0863, 0.5097, 0.534], ["N", "2a", 0.1694, 0.0112, 0.4787], ["N", "2a", 0.2495, 0.0017, 0.3904], ["Br", "2a", 0.1777, 0.5038, 0.8994], ["Cl", "2a", 0.4345, 0.0032, 0.8997], ["Cl", "2a", 0.4661, 0.2158, 0.6612], ["Cl", "2a", 0.4725, 0.7979, 0.6658]]}}, "notes_on_the_results": {"notes": ["Its volume ends 6% smaller than in the measured structure from which it began. The calculation leaves out thermal and zero-point expansion.", "The strongest bonds, judged by their lengths, form separate C₉H₇N₃BrCl₃ groups, and the shortest contact between those is H–H at 2.45 Å. Between atoms other than H it is C–C at 3.35 Å.", "Without a learned potential's first steps, DFT ends in a similar structure, which isn't clearly lower.", "No moments survive from a start with parallel spins.", "The band gap is direct, at Γ. The valence bands are as high at the zone-boundary point k = (0, 0, 0.5), to within 0.01 eV. Here k is in the reciprocal axes of the conventional cell."]}, "run_times": {"relaxation_and_ground_state": ["The learned potential PET-MAD, first guess at the structure, which DFT may not use (46 atoms): 27 s on 4 vCPUs (AMD EPYC).", "r²SCAN+rVV10 single point, 2 runs (46 atoms, 18 k-points, spin-polarised): 17 to 23 s each on 16 vCPUs (AMD EPYC).", "r²SCAN+rVV10 relaxation, 6 runs (46 atoms): from 12 s (24 k-points, 2 steps) to 63 s (18 k-points, 22 steps) on 16 vCPUs (AMD EPYC), summing to 3.2 min.", "r²SCAN+rVV10 single point with band energies, 2 runs (46 atoms, 24 k-points): 13 s (bands at 21 k-points) and 34 s (bands at 69 k-points) on 16 vCPUs (AMD EPYC).", "Together these used 76 vCPU-minutes."]}}